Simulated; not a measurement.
{"formula": "Ba2MgAu", "space_group": "P4/mmm", "property": "relaxed structure and formation energy", "method": {"name": "r²SCAN", "program": "dft", "known_error": "On alloys and other crystals with few anions or none in our tests, it missed measured formation enthalpies by 0.05 eV per atom and volumes by 1.5% on average. Its competing phases and elements may have used any of our builds. Put on one zero, their energies agreed within 0.13 meV per atom in nine of ten, but about one magnetic run in fifty ended in another state."}, "notes": ["A learned potential took the relaxation's first steps, and DFT finished it. No distortion of lower symmetry was looked for, except any that an order of spins or orbitals brings, so the crystal may be unstable against one.", "The values with spin–orbit coupling rest on a further run, with no atom moved. All the others leave it out.", "The hull is built from a list of measured and predicted phases of these elements, in the same method. Most of those were relaxed by a learned potential and then loosely by DFT, which in a few left the potential's cell as it was.", "In our tests the cohesive energies of 22 transition metals missed by 0.4 eV per atom on average, and a compound carries its elements' errors in proportion.", "The states at the Fermi level are averaged over about 0.1 eV.", "The formation energy is relative to bcc Ba, hcp Mg and fcc Au."], "caution": "Some of these results are doubtful; see the notes after them.", "values": {"formation_energy_eV_per_atom": -0.39, "energy_above_hull_meV_per_atom": 69, "cohesive_energy_eV_per_atom": 2.69, "band_gap_eV": 0.0, "states_at_fermi_level_per_eV_per_atom": 1.09, "unenhanced_sommerfeld_coefficient_mJ_per_K2_per_mol_of_atoms": 2.57, "density_g_per_cm3": 5.65, "volume_Å3_per_atom": 36.44, "magnetic_order": "none", "formation_energy_with_spin_orbit_eV_per_atom": -0.388, "band_gap_with_spin_orbit_eV": 0.0, "states_at_fermi_level_with_spin_orbit_per_eV_per_atom": 1.02, "dimensions_of_bonding": 3, "is_polar": false, "nearest_neighbours_Å": {"Ba–Au": 3.45, "Ba–Mg": 3.81}, "neighbours": {"Ba": "4 Au at 3.45 Å, 4 Mg at 3.81 Å and 5 Ba (1 at 3.82 and 4 at 4.07 Å)", "Mg": "8 Ba at 3.81 Å", "Au": "8 Ba at 3.45 Å [cube]"}, "lowest_mixture_of_other_formulas": [{"formula": "Ba3Au", "space_group": "P6_322", "share_of_atoms": 0.5, "formation_energy_eV_per_atom": -0.436, "structure_is_from": "our own calculations"}, {"formula": "BaMg2Au", "space_group": "Cmcm", "share_of_atoms": 0.5, "formation_energy_eV_per_atom": -0.483, "structure_is_from": "OQMD"}], "energy_above_that_mixture_meV_per_atom": 69}, "structure": {"cell": {"a": 4.067, "c": 8.813}, "sites": [["Ba", "2g", 0, 0, 0.2832], ["Mg", "1c", 0.5, 0.5, 0], ["Au", "1d", 0.5, 0.5, 0.5]], "relaxed_in": "r²SCAN", "before_relaxation": {"source": "a calculated one from the Alexandria database", "space_group": "P4/mmm", "cell": {"a": 4.126, "c": 8.674}, "sites": [["Ba", "2g", 0, 0, 0.277], ["Mg", "1c", 0.5, 0.5, 0], ["Au", "1d", 0.5, 0.5, 0.5]]}}, "notes_on_the_results": {"notes": ["Another structure of this formula, one from Alexandria in space group R3m, lies 26 meV per atom below the crystal. That structure has a formation energy of −0.416 eV per atom and 42.0 Å³ per atom, and is listed with 4 atoms in its primitive cell. On its own mesh of k-points, that structure's gap is zero in r²SCAN.", "No lower state came from starting with parallel or opposed spins. The first, coarse run had moments, which died in the relaxation."]}, "run_times": {"relaxation_and_ground_state": ["The learned potential PET-MAD, first guess at the structure, which DFT may not use (4 atoms): 8 s on 4 vCPUs (Intel Xeon).", "r²SCAN single point, 9 runs: from 9 s (4 atoms, 216 k-points, spin-polarised, light settings) to 55 s (8 atoms, 128 k-points, spin-polarised, light settings) on 4 vCPUs (Intel Xeon), summing to 3.6 min.", "r²SCAN relaxation, 2 runs (4 atoms, 294 k-points, spin-polarised, 5 steps): 27 to 58 s each on 4 vCPUs (Intel Xeon).", "r²SCAN relaxation (4 atoms, 1,440 k-points, 4 steps): 21 s on 16 vCPUs (Intel Xeon).", "r²SCAN single point with band energies (4 atoms, 294 k-points, bands at 160 k-points): 22 s on 4 vCPUs (Intel Xeon).", "r²SCAN single point with density of states (4 atoms, 1,000 k-points): 20 s on 4 vCPUs (Intel Xeon).", "r²SCAN+SOC single point with density of states (4 atoms, 1,000 k-points): 23 s on 16 vCPUs (Intel Xeon).", "Together these used 35 vCPU-minutes."]}}